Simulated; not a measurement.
{"material": "NbO on ZnO(000-1)", "family": "contacts to zinc oxide and gallium oxide", "design": {"semiconductor": "ZnO", "face": "(000-1)", "contact": "NbO"}, "name": "NbO on ZnO(000-1)", "semiconductor": "ZnO", "semiconductor_face": "(000-1)", "contact": "NbO", "contact_structure": "relaxed from COD 1010410", "contact_space_group": "Pm-3m", "spin": "none, so any magnetic order is left out", "terminating_element": null, "segregated_element": null, "method": "Periodic cells of alternating semiconductor and contact, each with two interfaces and its own orientation of the contact, which takes the strain. The learned potential PET-MAD chose each cell's endings and arrangement. Our DFT code then relaxed all but the semiconductor's middle in r²SCAN (PAW, 480 eV). A barrier joins r²SCAN's Fermi level to the bulk's HSE06 band edges through the electrostatic potential in that middle, with spin–orbit coupling in the valence edge. It is the named face's, and the interface energy is the mean of that face's and the opposite one's. The interface energy is against the bulk semiconductor and the strained contact, whose strain energy is the learned potential's, at the chemical potentials given, which are in the middle of any range that is left free, and against the pure element for any added atoms. That with no reservoir has each cell at the potentials that favour it least, of those that the two crystals allow. A relaxation has settled once its forces are under 0.12 eV/Å and the next step promises under 0.03 eV, or once they are under 0.35 eV/Å and two steps have gained under 0.03 eV.", "check_against_measurements": {"summary": "This method failed its comparison with measurements on such contacts. Against published electron barriers of 28 contacts on ZnO and β-Ga₂O₃, it was 0.57 eV off (root mean square), and 0.28 eV too low on average. The difference between two contacts was 0.75 eV off, which is worse than the 0.25 eV of predicting none, as it makes barriers vary with the metal far more than measured ones do. Compounds and interface energies are unchecked. That comparison came before the search was made to favour stoichiometric faces, and a rerun of most of its cases was still worse than predicting none. The calculated gaps of ZnO and β-Ga₂O₃ are only 2.50 and 4.19 eV, against a measured 3.35 (as quoted in Allen's thesis, University of Canterbury, 2008) and 4.88 (as quoted by Mock et al., Physical Review B 96, 245205, 2017), so hole barriers are probably too low. So these values are this method's, and aren't known to be a real contact's.", "properties": {}}, "notes": ["on this polar face the barrier is rough, as the potential's slope in the semiconductor's middle is followed in a straight line to the face", "every interface is clean and at 0 K; the search lets the outer 3 to 4 Å of each crystal mix, which for a reactive metal can take up most or all of the contact, as that may be only 11 Å thick", "the search is short and can miss the lowest arrangement, and the barriers have no image lowering or band bending", "the k-mesh is shifted to leave out the zone's centre, so states at a band's very edge aren't sampled; a negative barrier means that the Fermi level lies in the band, and its size is rough", "VASP supplied the band edges' small steps from the k-mesh to the true extrema, and the spin–orbit shift", "the search could add or remove outer atoms, so the element that meets the contact needn't be the one that usually ends this face"], "caution": "Some of these results are doubtful; see the notes after them.", "electron_barrier_eV": -0.37, "hole_barrier_eV": 2.87, "hse06_band_gap_eV": 2.5, "interface_energy_J_per_m2": -4.0, "interface_energy_with_no_reservoir_J_per_m2": -0.15, "values_are": "means over the cells", "cells_without_a_result": 0, "barrier_standard_error_eV": 0.27, "barrier_standard_error_is": "from the 0.27 eV by which such a contact's cells usually scatter", "chemical_potentials_against_the_elements_eV": {"Zn": -1.64, "O": -1.64, "Nb": -2.8}, "cells": [{"contact_face": "(111)", "contact_strains_percent": [-5.9, -5.9], "area_angstrom2": 27.3, "formula": "Nb14O46Zn24", "electron_barrier_eV": -0.37, "hole_barrier_eV": 2.87, "interface_energy_J_per_m2": -4.0, "rough_electron_barrier_at_the_opposite_face_eV": -0.07, "k_mesh": [6, 6, 1], "largest_force_eV_per_angstrom": 0.218, "relaxation_settled": true, "thickest_mixed_layer_angstrom": 3.5, "contact_atoms": 31, "contact_atoms_over_3.6_angstrom_from_the_semiconductors": 13, "structure_from_the_learned_potential": {"lattice_angstrom": [[4.858, 2.805, 0.0], [-4.858, 2.805, 0.0], [1.631, -0.962, 37.567]], "species": ["O", "O", "O", "O", "Nb", "O", "O", "O", "Nb", "Nb", "O", "O", "O", "O", "Zn", "Zn", "O", "Zn", "O", "Zn", "Zn", "Zn", "O", "O", "O", "Zn", "Zn", "Zn", "O", "O", "O", "Zn", "Zn", "Zn", "O", "O", "O", "Zn", "Zn", "Zn", "O", "O", "O", "Zn", "Zn", "Zn", "O", "O", "O", "Zn", "Zn", "Zn", "O", "O", "O", "Zn", "Zn", "Zn", "O", "O", "O", "Nb", "O", "O", "O", "Nb", "O", "O", "O", "Nb", "Nb", "Nb", "O", "O", "O", "Nb", "Nb", "Nb", "O", "O", "O", "Nb", "Nb", "Nb"], "cartesian_positions_angstrom": [[-2.385, 1.542, -14.371], [-0.143, 2.81, -14.378], [-2.363, 4.12, -14.376], [-0.01, 0.016, -14.194], [-1.633, 2.829, -12.979], [-1.649, 1.122, -11.905], [-0.144, 3.639, -11.904], [-3.085, 3.691, -11.91], [1.62, 2.841, -10.958], [-4.86, 2.816, -11.086], [3.263, 2.465, -9.882], [0.499, 1.575, -9.89], [1.104, 4.408, -9.868], [0.002, 0.011, -7.441], [-1.611, 0.896, -8.1], [0.036, 3.779, -8.094], [-1.621, 2.814, -7.657], [1.574, 0.961, -8.112], [1.62, 2.812, -7.465], [-1.62, 2.808, -5.591], [0.0, 0.004, -5.47], [1.62, 2.807, -5.488], [1.64, 0.929, -4.919], [-1.622, 0.962, -4.921], [-0.018, 3.73, -4.922], [1.619, 0.935, -2.929], [-1.619, 0.935, -2.929], [0.0, 3.74, -2.929], [-1.619, 2.805, -2.296], [0.0, 0.0, -2.296], [1.619, 2.805, -2.296], [-1.619, 2.805, -0.316], [0.0, 0.0, -0.316], [1.619, 2.805, -0.316], [1.619, 0.935, 0.316], [-1.619, 0.935, 0.316], [0.0, 3.74, 0.316], [1.619, 0.935, 2.296], [-1.619, 0.935, 2.296], [0.0, 3.74, 2.296], [-1.619, 2.805, 2.929], [0.0, 0.0, 2.929], [1.619, 2.805, 2.929], [-1.616, 2.802, 4.893], [-0.006, -0.002, 4.893], [1.617, 2.795, 4.893], [1.619, 0.924, 5.549], [-1.627, 0.934, 5.549], [0.004, 3.74, 5.549], [-3.238, 3.699, 7.5], [3.207, 3.744, 7.5], [0.023, 3.75, 7.501], [1.612, 2.758, 8.169], [-1.586, 2.811, 8.169], [-0.033, 0.016, 8.169], [1.603, 2.578, 10.106], [-0.179, 0.108, 10.107], [-1.427, 2.886, 10.108], [0.175, 3.866, 10.775], [3.032, 3.809, 10.775], [-3.207, 3.508, 10.777], [1.62, 4.664, 12.218], [1.107, 3.119, 13.19], [-4.318, 3.076, 13.189], [-1.646, 2.183, 13.192], [0.001, 1.858, 14.146], [-0.744, 3.204, 15.517], [-0.792, 0.533, 15.515], [1.544, 1.827, 15.516], [-2.374, 3.323, 16.721], [-0.081, 4.675, 16.724], [2.464, 3.179, 16.722], [-4.037, 3.252, 17.995], [0.815, 3.274, 17.998], [-1.636, 1.853, 18.0], [4.016, 3.203, 19.214], [1.681, 1.856, 19.218], [-0.836, 3.313, 19.22], [2.441, 3.255, 20.554], [-2.427, 3.273, 20.554], [-0.018, 4.659, 20.562], [0.856, 3.319, 21.934], [-1.693, 1.87, 21.938], [-4.021, 3.195, 21.94]]}, "structure_relaxed_in_r2scan": {"lattice_angstrom": [[4.858, 2.805, 0.0], [-4.858, 2.805, 0.0], [1.759, -0.874, 37.715]], "species": ["O", "O", "O", "O", "Nb", "O", "O", "O", "Nb", "Nb", "O", "O", "O", "O", "Zn", "Zn", "O", "Zn", "O", "Zn", "Zn", "Zn", "O", "O", "O", "Zn", "Zn", "Zn", "O", "O", "O", "Zn", "Zn", "Zn", "O", "O", "O", "Zn", "Zn", "Zn", "O", "O", "O", "Zn", "Zn", "Zn", "O", "O", "O", "Zn", "Zn", "Zn", "O", "O", "O", "Zn", "Zn", "Zn", "O", "O", "O", "Nb", "O", "O", "O", "Nb", "O", "O", "O", "Nb", "Nb", "Nb", "O", "O", "O", "Nb", "Nb", "Nb", "O", "O", "O", "Nb", "Nb", "Nb"], "cartesian_positions_angstrom": [[-2.539, 1.444, -14.508], [-0.278, 2.715, -14.485], [-2.5, 4.032, -14.488], [-0.154, -0.07, -14.54], [-1.795, 2.708, -13.073], [-1.816, 1.036, -12.049], [-0.288, 3.536, -12.028], [-3.262, 3.512, -12.054], [1.475, 3.004, -11.021], [-4.768, 2.594, -11.023], [3.324, 2.484, -9.958], [0.577, 1.633, -9.959], [1.195, 4.438, -9.67], [0.005, 0.04, -7.447], [-1.61, 0.885, -8.197], [0.051, 3.771, -7.975], [-1.622, 2.805, -7.662], [1.58, 0.969, -8.201], [1.655, 2.791, -7.448], [-1.627, 2.801, -5.615], [0.003, 0.019, -5.486], [1.637, 2.798, -5.487], [1.648, 0.923, -4.903], [-1.616, 0.966, -4.903], [-0.016, 3.731, -4.928], [1.619, 0.935, -2.929], [-1.619, 0.935, -2.929], [0.0, 3.74, -2.929], [-1.619, 2.805, -2.296], [0.0, 0.0, -2.296], [1.619, 2.805, -2.296], [-1.619, 2.805, -0.316], [0.0, 0.0, -0.316], [1.619, 2.805, -0.316], [1.619, 0.935, 0.316], [-1.619, 0.935, 0.316], [0.0, 3.74, 0.316], [1.619, 0.935, 2.296], [-1.619, 0.935, 2.296], [0.0, 3.74, 2.296], [-1.619, 2.805, 2.929], [0.0, 0.0, 2.929], [1.619, 2.805, 2.929], [-1.614, 2.804, 4.898], [-0.005, 0.0, 4.899], [1.618, 2.796, 4.899], [1.62, 0.925, 5.548], [-1.626, 0.935, 5.548], [0.006, 3.741, 5.548], [-3.236, 3.704, 7.509], [3.208, 3.75, 7.509], [0.026, 3.756, 7.509], [1.614, 2.763, 8.17], [-1.584, 2.817, 8.171], [-0.032, 0.02, 8.171], [1.604, 2.592, 10.116], [-0.173, 0.112, 10.117], [-1.434, 2.889, 10.118], [0.172, 3.869, 10.779], [3.035, 3.816, 10.779], [-3.211, 3.517, 10.777], [1.615, 4.667, 12.243], [1.08, 3.137, 13.21], [-4.298, 3.094, 13.208], [-1.649, 2.164, 13.211], [-0.004, 1.863, 14.18], [-0.763, 3.209, 15.553], [-0.792, 0.538, 15.556], [1.531, 1.849, 15.559], [-2.397, 3.317, 16.741], [-0.063, 4.676, 16.736], [2.449, 3.209, 16.741], [-4.032, 3.232, 18.067], [0.824, 3.303, 18.067], [-1.664, 1.862, 18.071], [4.046, 3.266, 19.304], [1.611, 1.864, 19.299], [-0.81, 3.267, 19.302], [2.427, 3.264, 20.588], [-2.438, 3.271, 20.584], [-0.015, 4.661, 20.597], [0.792, 3.226, 21.907], [-1.6, 1.873, 21.893], [-4.077, 3.292, 21.9]]}}], "notes_on_the_results": {"notes": ["at electron barriers under 0.37 eV the Fermi level is inside r²SCAN's own conduction band, whose electrons may hold the barrier up", "in its cell the two crystals have mixed, so the interface isn't abrupt: the barrier there is that of the mixed layer found, and not of the contact's own crystal and face, and the interface energy includes the heat of that reaction, as far as this thin cell and short search let it go", "the search could add or remove atoms at the chemical potentials given, as if from a reservoir, and the interface energy includes what that gained; had the two crystals been their only source, with pure elements left over, the same cells would give −0.15 J/m², or less if those elements reacted in turn"]}, "run_times": ["structure search with the learned potential PET-MAD, 2 runs (84 to 212 atoms): 434 to 1,238 s each on 16 vCPUs (AMD EPYC).", "r²SCAN relaxation in our DFT code (84 atoms): 218 s on 16 vCPUs (AMD EPYC).", "r²SCAN single point in our DFT code (84 atoms): 151 s on 16 vCPUs (AMD EPYC)."]}